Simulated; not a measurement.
{"formula": "LiMoBr6", "space_group": "C2/m", "property": "orbital make-up of the electronic states", "method": {"name": "r²SCAN+U+rVV10 (U = 2.7 eV on Mo), with Löwdin's projections of the states", "program": "our DFT code", "known_error": "In our tests on eleven compounds of Cr to Ni, VASP's U, which acts on other orbitals than our DFT code's, gave the d states 1 to 9 points more of the valence edge, in one made the lowest empty state another band's, and moved the d states' centre up by up to 0.4 eV and the anion's p down by up to 0.6 in the five where those were compared, while another choice of orbitals often changes a share by 10 to 60% of itself."}, "notes": ["Our DFT code projects the states on free atoms' orbitals, made orthogonal by Löwdin's method, and our own script averages over energy, so counts and shares are approximate.", "A shell's centre is the mean energy of the middle 80% of its filled states, over all its element's atoms, and its marks are the means around their 10% and 90% points. Its count includes its share of the bonds, so a formally empty shell has one too.", "Energies are from the valence-band top, and states are counted down to −17 eV. A shell may have gaps between its marks, so its centre is a mean and needn't be a level. Weight in a distant band can pull a mark far out, and the centre too.", "The U lowers the filled states of the shell that it acts on and raises the empty ones, so these figures depend on its size.", "The shares of the highest filled and the lowest empty state are means over any states that are degenerate with them. Those within 0.3 eV can differ, since a flatter band nearby can outweigh that state.", "The rest of the states lies in shells that aren't named, such as most elements' outer s, or in no orbital, as between the atoms. Most metals' empty p shells aren't projected on, so their neighbours' counts and shares take in part of that weight.", "These states are calculated without spin–orbit coupling, which would split Br 4p.", "The remaining notes are on the crystal's structure and ground state.", "r²SCAN+U+rVV10 can choose the wrong magnetic order, or give one to a crystal that really has none."], "caution": "The crystal's structure or ground state is in some doubt; see the notes after the results.", "values": {"filled_shells": {"Mo 4d": {"electrons_per_atom": 4.6, "centre_eV": null, "lower_mark_eV": null, "upper_mark_eV": -1.1}, "Br 4p": {"electrons_per_atom": 5.3, "centre_eV": -1.75, "lower_mark_eV": -3.7, "upper_mark_eV": -0.3}}, "shares_within_0.3_eV_of_the_valence_band_top_percent": {"Br 4p": 95, "Mo 4d": 5, "the rest": 1}, "shares_within_0.3_eV_of_the_conduction_band_bottom_percent": {"Mo 4d": 50, "Br 4p": 49, "the rest": 2}, "shares_of_the_highest_filled_state_percent": {"Br 4p": 86, "Mo 4d": 13, "the rest": 1}, "shares_of_the_lowest_empty_state_percent": {"Mo 4d": 53, "Br 4p": 45, "the rest": 2}, "other_spins_edge_below_the_valence_band_top_eV": 0.1, "other_spins_edge_above_the_conduction_band_bottom_eV": 1.55, "top_and_bottom_have_opposite_spins": false}, "structure": {"cell": {"a": 6.573, "b": 11.08, "c": 6.498, "beta": 111.34}, "sites": [["Li", "2a", 0, 0, 0], ["Mo", "2d", 0, 0.5, 0.5], ["Br", "4i", 0.2686, 0, 0.7258], ["Br", "8j", 0.2402, 0.3388, 0.7469]], "relaxed_in": "r²SCAN+U+rVV10 (U = 2.7 eV on Mo)", "starting_structure": "a calculated one from the Alexandria database"}, "ground_state": {"method": "r²SCAN+U+rVV10", "program": "our DFT code", "energy_above_hull_meV_per_atom": 126, "magnetic_order": "ferromagnetic"}, "notes_on_the_results": {"notes": ["Part of Mo 4d lies far down, among the s bands, which pull its lower mark down to −7.1 eV, and can pull its centre too, which comes out at −3.28 eV, so neither is given as a value.", "The remaining notes are on the crystal's structure and ground state.", "The electrons with a U may settle in several states, and this is the lowest that a search found in this cell.", "The gap in r²SCAN+U+rVV10 may be too narrow, but a U on Mo or W can also open a gap in a crystal that is really a metal."]}, "run_times": {"this_property": ["Our DFT code, r²SCAN+U+rVV10 single point with density of states (8 atoms, 180 k-points, 1,089-point k-mesh for the density of states, spin-polarised): 39 s on 16 vCPUs (Intel Xeon)."]}}